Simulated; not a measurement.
{"material": "amorphous La₀.₆Ta₀.₄O₁.₉ on 4H-SiC", "family": "amorphous insulators on GaN and silicon carbide", "design": {"channel": "4H-SiC", "host": "La", "guest": "Ta", "share": 0.4, "nitrogen": 0}, "what": "one periodic stack of amorphous La₀.₆Ta₀.₄O₁.₉ and 4H-SiC(0001), with two interfaces", "formula": "La18Ta12C120H24O69Si120", "method": "Quenched from the melt with the learned potential PET-MAD, and partly relaxed in r²SCAN with the channel's inner planes held. The barriers use this stack's line-up, HSE06 edges for the channel, and dielectric-dependent PBE0 edges for the vibrating glass. The channel is two mirrored halves, whose backs are capped with hydrogen and face each other across a gap.", "check_against_measurements": {"summary": "Barriers for holes were compared with 18 photoemission values from three groups, mostly of simple oxides on GaN. A change of insulator within one group's values was 0.63 eV off, against 1.03 eV for predicting no change, but among the metal oxides alone it was hardly better than predicting no change. Barriers for electrons failed the same check (1.6 eV off, no better than no change), and oxynitrides, the interface's own dipole and the other properties are unchecked.", "properties": {"barrier for holes": {"bar": "missed, with an error in a change of 0.63 eV, where 0.5 was allowed and predicting no change gives 1.03", "least_change_taken_as_resolved": "0.65 eV"}}, "failed": {"barrier for electrons": "an error in a change of 1.63 eV, against a bar of 0.50 and 1.60 for predicting no change"}}, "known_limit": "Against 12 measured cases on GaN and SiC, ten of this method's conduction edges were within about 0.8 eV, as often high as low. MgO's was about 3 eV too low, and that of an oxide of Al and Ti 1.5 eV too high. So a change in the barrier for electrons between insulators was no better than predicting none.", "caveats": ["By our own rule, a cell is partly crystallised if its cations' strongest Bragg peak is over half a perfect crystal's. Glassy ones have 0.15 to 0.4 of it, and some lie between.", "The hybrid's gaps of these glasses can miss those of real films by about 2 eV either way. Silica's is 9.9 eV against a measured 8.9 (Afanas'ev and Stesmans, 2000), and MgO's barriers on GaN are 2.3 eV for holes and 0.1 for electrons, against a measured 1.2 and 2.8 (Supardan and colleagues, 2019)."], "quench_ps": 13.8, "partly_crystallised": false, "strongest_bragg_peak_of_the_cations": 0.333, "barriers_ev": {"electrons": 0.132, "holes": 2.605}, "r2scan_gap_at_one_k_point_ev": 2.301, "largest_force_left_ev_angstrom": 0.242, "structure_from_learned_potential": {"lattice_angstrom": [[9.228, 5.328, 0.0], [-9.228, 5.328, 0.0], [0.0, 0.0, 44.271]], "sites_fractional": [["Si", 0.0004, 0.4992, 0.6198], ["Si", 0.1696, 0.8338, 0.6212], ["Si", 0.0017, 0.9976, 0.6201], ["Si", 0.165, 0.3321, 0.6183], ["Si", 0.3337, 0.6659, 0.6183], ["Si", 0.3365, 0.1702, 0.6187], ["Si", 0.5004, 0.5016, 0.6188], ["Si", 0.6616, 0.8327, 0.6186], ["Si", 0.5006, 0.0015, 0.6183], ["Si", 0.6671, 0.332, 0.6186], ["Si", 0.8324, 0.6656, 0.6215], ["Si", 0.8321, 0.1651, 0.6188], ["C", 0.1673, 0.6669, 0.6056], ["C", 0.3331, 0.0006, 0.6054], ["C", 0.1664, 0.1662, 0.6053], ["C", 0.333, 0.499, 0.6047], ["C", 0.4971, 0.8335, 0.6042], ["C", 0.5028, 0.3364, 0.6049], ["C", 0.6674, 0.6672, 0.6056], ["C", 0.8338, 0.9987, 0.6057], ["C", 0.667, 0.1666, 0.6042], ["C", 0.8334, 0.5003, 0.6058], ["C", 0.0006, 0.8304, 0.6063], ["C", 0.999, 0.332, 0.6052], ["Si", 0.1667, 0.6671, 0.5626], ["Si", 0.3327, 0.9996, 0.5624], ["Si", 0.1662, 0.1663, 0.5623], ["Si", 0.3333, 0.4998, 0.5619], ["Si", 0.4992, 0.8334, 0.5618], ["Si", 0.5007, 0.3341, 0.5621], ["Si", 0.6672, 0.6666, 0.5625], ["Si", 0.8336, 0.9998, 0.5625], ["Si", 0.6667, 0.1667, 0.5618], ["Si", 0.8334, 0.5005, 0.5627], ["Si", 1.0, 0.8324, 0.563], ["Si", 0.9997, 0.333, 0.5622], ["C", 0.1667, 0.5, 0.548], ["C", 0.3333, 0.8333, 0.548], ["C", 0.1667, 1.0, 0.548], ["C", 0.3333, 0.3333, 0.548], ["C", 0.5, 0.6667, 0.548], ["C", 0.5, 0.1667, 0.548], ["C", 0.6667, 0.5, 0.548], ["C", 0.8333, 0.8333, 0.548], ["C", 0.6667, 1.0, 0.548], ["C", 0.8333, 0.3333, 0.548], ["C", 0.0, 0.6667, 0.548], ["C", 0.0, 0.1667, 0.548], ["Si", 0.1667, 0.5, 0.5053], ["Si", 0.3333, 0.8333, 0.5053], ["Si", 0.1667, 1.0, 0.5053], ["Si", 0.3333, 0.3333, 0.5053], ["Si", 0.5, 0.6667, 0.5053], ["Si", 0.5, 0.1667, 0.5053], ["Si", 0.6667, 0.5, 0.5053], ["Si", 0.8333, 0.8333, 0.5053], ["Si", 0.6667, 1.0, 0.5053], ["Si", 0.8333, 0.3333, 0.5053], ["Si", 0.0, 0.6667, 0.5053], ["Si", 0.0, 0.1667, 0.5053], ["C", 0.1667, 0.6667, 0.491], ["C", 0.3333, 0.0, 0.491], ["C", 0.1667, 0.1667, 0.491], ["C", 0.3333, 0.5, 0.491], ["C", 0.5, 0.8333, 0.491], ["C", 0.5, 0.3333, 0.491], ["C", 0.6667, 0.6667, 0.491], ["C", 0.8333, 0.0, 0.491], ["C", 0.6667, 0.1667, 0.491], ["C", 0.8333, 0.5, 0.491], ["C", 0.0, 0.8333, 0.491], ["C", 0.0, 0.3333, 0.491], ["Si", 0.1667, 0.6667, 0.4484], ["Si", 0.3333, 0.0, 0.4484], ["Si", 0.1667, 0.1667, 0.4484], ["Si", 0.3333, 0.5, 0.4484], ["Si", 0.5, 0.8333, 0.4484], ["Si", 0.5, 0.3333, 0.4484], ["Si", 0.6667, 0.6667, 0.4484], ["Si", 0.8333, 0.0, 0.4484], ["Si", 0.6667, 0.1667, 0.4484], ["Si", 0.8333, 0.5, 0.4484], ["Si", 0.0, 0.8333, 0.4484], ["Si", 0.0, 0.3333, 0.4484], ["C", 1.0, 0.5, 0.4343], ["C", 0.1667, 0.8333, 0.4343], ["C", 0.0, 0.0, 0.4343], ["C", 0.1667, 0.3333, 0.4343], ["C", 0.3333, 0.6667, 0.4343], ["C", 0.3333, 0.1667, 0.4343], ["C", 0.5, 0.5, 0.4343], ["C", 0.6667, 0.8333, 0.4343], ["C", 0.5, 1.0, 0.4343], ["C", 0.6667, 0.3333, 0.4343], ["C", 0.8333, 0.6667, 0.4343], ["C", 0.8333, 0.1667, 0.4343], ["Si", 1.0, 0.5, 0.3915], ["Si", 0.1667, 0.8333, 0.3915], ["Si", 0.0, 0.0, 0.3915], ["Si", 0.1667, 0.3333, 0.3915], ["Si", 0.3333, 0.6667, 0.3915], ["Si", 0.3333, 0.1667, 0.3915], ["Si", 0.5, 0.5, 0.3915], ["Si", 0.6667, 0.8333, 0.3915], ["Si", 0.5, 1.0, 0.3915], ["Si", 0.6667, 0.3333, 0.3915], ["Si", 0.8333, 0.6667, 0.3915], ["Si", 0.8333, 0.1667, 0.3915], ["C", 0.1667, 0.6667, 0.3773], ["C", 0.3333, 0.0, 0.3773], ["C", 0.1667, 0.1667, 0.3773], ["C", 0.3333, 0.5, 0.3773], ["C", 0.5, 0.8333, 0.3773], ["C", 0.5, 0.3333, 0.3773], ["C", 0.6667, 0.6667, 0.3773], ["C", 0.8333, 0.0, 0.3773], ["C", 0.6667, 0.1667, 0.3773], ["C", 0.8333, 0.5, 0.3773], ["C", 0.0, 0.8333, 0.3773], ["C", 0.0, 0.3333, 0.3773], ["H", 0.1667, 0.6667, 0.3531], ["H", 0.3333, 0.0, 0.3531], ["H", 0.1667, 0.1667, 0.3531], ["H", 0.3333, 0.5, 0.3531], ["H", 0.5, 0.8333, 0.3531], ["H", 0.5, 0.3333, 0.3531], ["H", 0.6667, 0.6667, 0.3531], ["H", 0.8333, 0.0, 0.3531], ["H", 0.6667, 0.1667, 0.3531], ["H", 0.8333, 0.5, 0.3531], ["H", 0.0, 0.8333, 0.3531], ["H", 0.0, 0.3333, 0.3531], ["Si", 0.0012, 0.5052, 0.0011], ["Si", 0.1655, 0.8362, 0.9988], ["Si", 0.9942, 0.9999, 0.9981], ["Si", 0.1662, 0.34, 0.999], ["Si", 0.3319, 0.6743, 0.0007], ["Si", 0.3395, 0.1692, 0.9983], ["Si", 0.5018, 0.499, 0.9998], ["Si", 0.6576, 0.8229, 0.0006], ["Si", 0.5111, 0.0034, 0.9998], ["Si", 0.6686, 0.3381, 0.0009], ["Si", 0.8334, 0.6686, 0.9997], ["Si", 0.838, 0.177, 0.0011], ["C", 0.1652, 0.671, 0.0147], ["C", 0.3377, 0.0017, 0.0123], ["C", 0.1674, 0.169, 0.0112], ["C", 0.3349, 0.5041, 0.0128], ["C", 0.4998, 0.8345, 0.0154], ["C", 0.4998, 0.3335, 0.0145], ["C", 0.6662, 0.6636, 0.0149], ["C", 0.8284, 0.0006, 0.0126], ["C", 0.6707, 0.1725, 0.0146], ["C", 0.8347, 0.5032, 0.0146], ["C", 1.0, 0.8376, 0.0135], ["C", 0.0036, 0.3391, 0.015], ["Si", 0.1663, 0.6677, 0.0571], ["Si", 0.334, 0.0002, 0.056], ["Si", 0.1669, 0.1669, 0.0557], ["Si", 0.3336, 0.5006, 0.0564], ["Si", 0.4998, 0.8335, 0.0573], ["Si", 0.4997, 0.3332, 0.057], ["Si", 0.6665, 0.6658, 0.0571], ["Si", 0.8324, 0.9998, 0.0563], ["Si", 0.6672, 0.1675, 0.0571], ["Si", 0.8336, 0.5007, 0.057], ["Si", 0.0001, 0.8343, 0.0564], ["Si", 0.0008, 0.3344, 0.0573], ["C", 0.1667, 0.5, 0.071], ["C", 0.3333, 0.8333, 0.071], ["C", 0.1667, 1.0, 0.071], ["C", 0.3333, 0.3333, 0.071], ["C", 0.5, 0.6667, 0.071], ["C", 0.5, 0.1667, 0.071], ["C", 0.6667, 0.5, 0.071], ["C", 0.8333, 0.8333, 0.071], ["C", 0.6667, 1.0, 0.071], ["C", 0.8333, 0.3333, 0.071], ["C", 0.0, 0.6667, 0.071], ["C", 0.0, 0.1667, 0.071], ["Si", 0.1667, 0.5, 0.1137], ["Si", 0.3333, 0.8333, 0.1137], ["Si", 0.1667, 1.0, 0.1137], ["Si", 0.3333, 0.3333, 0.1137], ["Si", 0.5, 0.6667, 0.1137], ["Si", 0.5, 0.1667, 0.1137], ["Si", 0.6667, 0.5, 0.1137], ["Si", 0.8333, 0.8333, 0.1137], ["Si", 0.6667, 1.0, 0.1137], ["Si", 0.8333, 0.3333, 0.1137], ["Si", 0.0, 0.6667, 0.1137], ["Si", 0.0, 0.1667, 0.1137], ["C", 0.1667, 0.6667, 0.128], ["C", 0.3333, 0.0, 0.128], ["C", 0.1667, 0.1667, 0.128], ["C", 0.3333, 0.5, 0.128], ["C", 0.5, 0.8333, 0.128], ["C", 0.5, 0.3333, 0.128], ["C", 0.6667, 0.6667, 0.128], ["C", 0.8333, 0.0, 0.128], ["C", 0.6667, 0.1667, 0.128], ["C", 0.8333, 0.5, 0.128], ["C", 0.0, 0.8333, 0.128], ["C", 0.0, 0.3333, 0.128], ["Si", 0.1667, 0.6667, 0.1706], ["Si", 0.3333, 0.0, 0.1706], ["Si", 0.1667, 0.1667, 0.1706], ["Si", 0.3333, 0.5, 0.1706], ["Si", 0.5, 0.8333, 0.1706], ["Si", 0.5, 0.3333, 0.1706], ["Si", 0.6667, 0.6667, 0.1706], ["Si", 0.8333, 0.0, 0.1706], ["Si", 0.6667, 0.1667, 0.1706], ["Si", 0.8333, 0.5, 0.1706], ["Si", 0.0, 0.8333, 0.1706], ["Si", 0.0, 0.3333, 0.1706], ["C", 1.0, 0.5, 0.1847], ["C", 0.1667, 0.8333, 0.1847], ["C", 0.0, 0.0, 0.1847], ["C", 0.1667, 0.3333, 0.1847], ["C", 0.3333, 0.6667, 0.1847], ["C", 0.3333, 0.1667, 0.1847], ["C", 0.5, 0.5, 0.1847], ["C", 0.6667, 0.8333, 0.1847], ["C", 0.5, 1.0, 0.1847], ["C", 0.6667, 0.3333, 0.1847], ["C", 0.8333, 0.6667, 0.1847], ["C", 0.8333, 0.1667, 0.1847], ["Si", 1.0, 0.5, 0.2275], ["Si", 0.1667, 0.8333, 0.2275], ["Si", 0.0, 0.0, 0.2275], ["Si", 0.1667, 0.3333, 0.2275], ["Si", 0.3333, 0.6667, 0.2275], ["Si", 0.3333, 0.1667, 0.2275], ["Si", 0.5, 0.5, 0.2275], ["Si", 0.6667, 0.8333, 0.2275], ["Si", 0.5, 1.0, 0.2275], ["Si", 0.6667, 0.3333, 0.2275], ["Si", 0.8333, 0.6667, 0.2275], ["Si", 0.8333, 0.1667, 0.2275], ["C", 0.1667, 0.6667, 0.2417], ["C", 0.3333, 0.0, 0.2417], ["C", 0.1667, 0.1667, 0.2417], ["C", 0.3333, 0.5, 0.2417], ["C", 0.5, 0.8333, 0.2417], ["C", 0.5, 0.3333, 0.2417], ["C", 0.6667, 0.6667, 0.2417], ["C", 0.8333, 0.0, 0.2417], ["C", 0.6667, 0.1667, 0.2417], ["C", 0.8333, 0.5, 0.2417], ["C", 0.0, 0.8333, 0.2417], ["C", 0.0, 0.3333, 0.2417], ["H", 0.1667, 0.6667, 0.2659], ["H", 0.3333, 0.0, 0.2659], ["H", 0.1667, 0.1667, 0.2659], ["H", 0.3333, 0.5, 0.2659], ["H", 0.5, 0.8333, 0.2659], ["H", 0.5, 0.3333, 0.2659], ["H", 0.6667, 0.6667, 0.2659], ["H", 0.8333, 0.0, 0.2659], ["H", 0.6667, 0.1667, 0.2659], ["H", 0.8333, 0.5, 0.2659], ["H", 0.0, 0.8333, 0.2659], ["H", 0.0, 0.3333, 0.2659], ["O", 0.0081, 0.992, 0.657], ["La", 0.7449, 0.9826, 0.9349], ["O", 0.6526, 0.0067, 0.7084], ["O", 0.43, 0.1579, 0.7824], ["O", 0.8753, 0.2037, 0.9059], ["O", 0.5887, 0.6451, 0.7176], ["O", 0.1816, 0.8519, 0.7206], ["O", 0.633, 0.7914, 0.9645], ["O", 0.5375, 0.1993, 0.9099], ["O", 0.0439, 0.1049, 0.8775], ["O", 0.9895, 0.6397, 0.7914], ["O", 0.8253, 0.1087, 0.7751], ["La", 0.3636, 0.9361, 0.9274], ["O", 0.3729, 0.6542, 0.8584], ["O", 0.6674, 0.7865, 0.8601], ["O", 0.1544, 0.3516, 0.9614], ["O", 0.8296, 0.6473, 0.727], ["O", 0.2484, 0.5573, 0.788], ["La", 0.7253, 0.2991, 0.8741], ["Ta", 0.6745, 0.165, 0.6826], ["O", 0.5984, 0.4592, 0.7599], ["Ta", 0.9845, 0.3603, 0.9331], ["O", 0.0842, 0.3087, 0.7584], ["La", 0.2344, 0.0449, 0.8551], ["Ta", 0.5574, 0.3287, 0.8024], ["O", 0.1397, 0.083, 0.7581], ["La", 0.6224, 0.1254, 0.7543], ["O", 0.0358, 0.7204, 0.8576], ["O", 0.1885, 0.9779, 0.9027], ["La", 0.9874, 0.3953, 0.7944], ["La", 0.6051, 0.4287, 0.6983], ["O", 0.9624, 0.2187, 0.8304], ["La", 0.3424, 0.4375, 0.7591], ["O", 0.3487, 0.3549, 0.7071], ["O", 0.2625, 0.7833, 0.8158], ["O", 0.6803, 0.4953, 0.9045], ["O", 0.1973, 0.6857, 0.9024], ["O", 0.5253, 0.6886, 0.7721], ["O", 0.8264, 0.6609, 0.6593], ["O", 0.6853, 0.0598, 0.8615], ["O", 0.4882, 0.129, 0.7071], ["O", 0.7473, 0.5167, 0.838], ["O", 0.0028, 0.5006, 0.6562], ["La", 0.21, 0.0757, 0.6931], ["O", 0.5444, 0.0071, 0.9636], ["O", 0.3557, 0.1763, 0.9606], ["La", 0.1882, 0.8984, 0.7714], ["O", 0.5068, 0.2535, 0.8428], ["La", 0.3874, 0.8423, 0.6964], ["Ta", 0.5385, 0.8673, 0.8646], ["O", 0.9137, 0.4562, 0.909], ["O", 0.6638, 0.3459, 0.964], ["O", 0.7275, 0.3158, 0.7928], ["O", 0.5246, 0.8392, 0.908], ["O", 0.0258, 0.908, 0.8206], ["O", 0.4996, 0.4837, 0.9624], ["O", 0.5115, 0.0102, 0.6556], ["O", 0.8173, 0.1639, 0.6561], ["Ta", 0.5485, 0.3599, 0.9318], ["O", 0.3694, 0.9028, 0.867], ["O", 0.6413, 0.8292, 0.6547], ["O", 0.7707, 0.72, 0.798], ["O", 0.3923, 0.365, 0.9094], ["O", 0.8319, 0.8879, 0.7487], ["O", 0.5551, 0.8799, 0.8172], ["Ta", 0.7025, 0.6746, 0.7537], ["O", 0.3472, 0.1842, 0.655], ["O", 0.9774, 0.0015, 0.9609], ["O", 0.1462, 0.3905, 0.9055], ["La", 0.1649, 0.1567, 0.9289], ["O", 0.16, 0.8353, 0.9618], ["Ta", 0.0891, 0.2918, 0.8646], ["La", 0.3866, 0.5865, 0.9295], ["O", 0.1711, 0.3447, 0.6564], ["O", 0.3386, 0.6555, 0.656], ["La", 0.9722, 0.6898, 0.9248], ["La", 0.8157, 0.9664, 0.8208], ["Ta", 0.9076, 0.6904, 0.8216], ["O", 0.9879, 0.1095, 0.7086], ["O", 0.2794, 0.5726, 0.7121], ["La", 0.5181, 0.5131, 0.8584], ["O", 0.6641, 0.3189, 0.6562], ["O", 0.8559, 0.2042, 0.9637], ["O", 0.1805, 0.8355, 0.6588], ["O", 0.0015, 0.5047, 0.9637], ["La", 0.0, 0.6392, 0.6922], ["Ta", 0.4011, 0.7526, 0.7909], ["Ta", 0.9787, 0.1046, 0.7495], ["O", 0.7646, 0.3121, 0.7125], ["La", 0.7972, 0.8713, 0.6898], ["O", 0.491, 0.5045, 0.6569], ["Ta", 0.321, 0.4844, 0.6803], ["Ta", 0.2008, 0.6832, 0.8602], ["O", 0.3258, 0.6885, 0.9642], ["O", 0.0788, 0.4797, 0.8501], ["O", 0.2621, 0.3256, 0.8507], ["O", 0.8346, 0.6682, 0.9633], ["O", 0.4652, 0.4407, 0.8087], ["O", 0.4028, 0.8715, 0.7593]]}, "structure_after_r2scan": {"lattice_angstrom": [[9.228, 5.328, 0.0], [-9.228, 5.328, 0.0], [0.0, 0.0, 44.271]], "sites_fractional": [["Si", 0.9998, 0.4984, 0.6194], ["Si", 0.1687, 0.8329, 0.6209], ["Si", 0.0009, 0.9966, 0.6203], ["Si", 0.1633, 0.3306, 0.6179], ["Si", 0.3331, 0.6654, 0.618], ["Si", 0.3357, 0.1696, 0.6187], ["Si", 0.4996, 0.5009, 0.6186], ["Si", 0.6615, 0.8318, 0.6186], ["Si", 0.4998, 0.0007, 0.6183], ["Si", 0.6661, 0.3315, 0.6185], ["Si", 0.8316, 0.6646, 0.6213], ["Si", 0.8308, 0.1646, 0.6188], ["C", 0.1669, 0.6663, 0.6053], ["C", 0.3328, 0.0003, 0.6053], ["C", 0.1655, 0.1651, 0.6052], ["C", 0.332, 0.4979, 0.6045], ["C", 0.4972, 0.833, 0.6043], ["C", 0.5018, 0.3358, 0.6048], ["C", 0.6665, 0.6664, 0.6055], ["C", 0.8334, 0.9984, 0.6058], ["C", 0.6661, 0.166, 0.6041], ["C", 0.8326, 0.4994, 0.6056], ["C", 0.9998, 0.8301, 0.6062], ["C", 0.9979, 0.3311, 0.605], ["Si", 0.1666, 0.667, 0.5625], ["Si", 0.3328, 0.9995, 0.5625], ["Si", 0.166, 0.1659, 0.5623], ["Si", 0.3331, 0.4995, 0.5619], ["Si", 0.4992, 0.8333, 0.5619], ["Si", 0.5006, 0.3341, 0.5621], ["Si", 0.6671, 0.6664, 0.5625], ["Si", 0.8336, 0.9997, 0.5626], ["Si", 0.6665, 0.1666, 0.5619], ["Si", 0.8332, 0.5003, 0.5627], ["Si", 0.9999, 0.8323, 0.563], ["Si", 0.9993, 0.3327, 0.5622], ["C", 0.1667, 0.5, 0.548], ["C", 0.3333, 0.8333, 0.548], ["C", 0.1667, 1.0, 0.548], ["C", 0.3333, 0.3333, 0.548], ["C", 0.5, 0.6667, 0.548], ["C", 0.5, 0.1667, 0.548], ["C", 0.6667, 0.5, 0.548], ["C", 0.8333, 0.8333, 0.548], ["C", 0.6667, 1.0, 0.548], ["C", 0.8333, 0.3333, 0.548], ["C", 0.0, 0.6667, 0.548], ["C", 0.0, 0.1667, 0.548], ["Si", 0.1667, 0.5, 0.5053], ["Si", 0.3333, 0.8333, 0.5053], ["Si", 0.1667, 1.0, 0.5053], ["Si", 0.3333, 0.3333, 0.5053], ["Si", 0.5, 0.6667, 0.5053], ["Si", 0.5, 0.1667, 0.5053], ["Si", 0.6667, 0.5, 0.5053], ["Si", 0.8333, 0.8333, 0.5053], ["Si", 0.6667, 1.0, 0.5053], ["Si", 0.8333, 0.3333, 0.5053], ["Si", 0.0, 0.6667, 0.5053], ["Si", 0.0, 0.1667, 0.5053], ["C", 0.1667, 0.6667, 0.491], ["C", 0.3333, 0.0, 0.491], ["C", 0.1667, 0.1667, 0.491], ["C", 0.3333, 0.5, 0.491], ["C", 0.5, 0.8333, 0.491], ["C", 0.5, 0.3333, 0.491], ["C", 0.6667, 0.6667, 0.491], ["C", 0.8333, 0.0, 0.491], ["C", 0.6667, 0.1667, 0.491], ["C", 0.8333, 0.5, 0.491], ["C", 0.0, 0.8333, 0.491], ["C", 0.0, 0.3333, 0.491], ["Si", 0.1667, 0.6667, 0.4484], ["Si", 0.3333, 0.0, 0.4484], ["Si", 0.1667, 0.1667, 0.4484], ["Si", 0.3333, 0.5, 0.4484], ["Si", 0.5, 0.8333, 0.4484], ["Si", 0.5, 0.3333, 0.4484], ["Si", 0.6667, 0.6667, 0.4484], ["Si", 0.8333, 0.0, 0.4484], ["Si", 0.6667, 0.1667, 0.4484], ["Si", 0.8333, 0.5, 0.4484], ["Si", 0.0, 0.8333, 0.4484], ["Si", 0.0, 0.3333, 0.4484], ["C", 1.0, 0.5, 0.4343], ["C", 0.1667, 0.8333, 0.4343], ["C", 0.0, 0.0, 0.4343], ["C", 0.1667, 0.3333, 0.4343], ["C", 0.3333, 0.6667, 0.4343], ["C", 0.3333, 0.1667, 0.4343], ["C", 0.5, 0.5, 0.4343], ["C", 0.6667, 0.8333, 0.4343], ["C", 0.5, 1.0, 0.4343], ["C", 0.6667, 0.3333, 0.4343], ["C", 0.8333, 0.6667, 0.4343], ["C", 0.8333, 0.1667, 0.4343], ["Si", 1.0, 0.5, 0.3915], ["Si", 0.1667, 0.8333, 0.3915], ["Si", 0.0, 0.0, 0.3915], ["Si", 0.1667, 0.3333, 0.3915], ["Si", 0.3333, 0.6667, 0.3915], ["Si", 0.3333, 0.1667, 0.3915], ["Si", 0.5, 0.5, 0.3915], ["Si", 0.6667, 0.8333, 0.3915], ["Si", 0.5, 1.0, 0.3915], ["Si", 0.6667, 0.3333, 0.3915], ["Si", 0.8333, 0.6667, 0.3915], ["Si", 0.8333, 0.1667, 0.3915], ["C", 0.1667, 0.6667, 0.3773], ["C", 0.3333, 0.0, 0.3773], ["C", 0.1667, 0.1667, 0.3773], ["C", 0.3333, 0.5, 0.3773], ["C", 0.5, 0.8333, 0.3773], ["C", 0.5, 0.3333, 0.3773], ["C", 0.6667, 0.6667, 0.3773], ["C", 0.8333, 0.0, 0.3773], ["C", 0.6667, 0.1667, 0.3773], ["C", 0.8333, 0.5, 0.3773], ["C", 0.0, 0.8333, 0.3773], ["C", 0.0, 0.3333, 0.3773], ["H", 0.1667, 0.6667, 0.3531], ["H", 0.3333, 0.0, 0.3531], ["H", 0.1667, 0.1667, 0.3531], ["H", 0.3333, 0.5, 0.3531], ["H", 0.5, 0.8333, 0.3531], ["H", 0.5, 0.3333, 0.3531], ["H", 0.6667, 0.6667, 0.3531], ["H", 0.8333, 0.0, 0.3531], ["H", 0.6667, 0.1667, 0.3531], ["H", 0.8333, 0.5, 0.3531], ["H", 0.0, 0.8333, 0.3531], ["H", 0.0, 0.3333, 0.3531], ["Si", 0.0014, 0.5021, 0.0008], ["Si", 0.1637, 0.8329, 0.9988], ["Si", 0.9931, 0.9975, 0.998], ["Si", 0.1671, 0.3366, 0.9995], ["Si", 0.3318, 0.6734, 0.0007], ["Si", 0.3383, 0.1671, 0.9983], ["Si", 0.503, 0.497, 0.0002], ["Si", 0.6588, 0.8225, 0.0005], ["Si", 0.5094, 0.0013, 0.9996], ["Si", 0.6678, 0.3353, 0.0007], ["Si", 0.8336, 0.6667, 0.9996], ["Si", 0.8362, 0.1734, 0.0012], ["C", 0.1645, 0.6685, 0.0147], ["C", 0.3363, 0.9993, 0.0122], ["C", 0.167, 0.1665, 0.0115], ["C", 0.3354, 0.5029, 0.0127], ["C", 0.5, 0.8333, 0.0152], ["C", 0.4996, 0.3313, 0.0147], ["C", 0.6669, 0.6628, 0.0148], ["C", 0.8285, 0.9991, 0.0129], ["C", 0.6694, 0.1701, 0.0145], ["C", 0.8348, 0.5008, 0.0142], ["C", 0.9993, 0.8356, 0.0135], ["C", 0.0031, 0.3363, 0.0148], ["Si", 0.166, 0.6672, 0.057], ["Si", 0.3338, 0.9997, 0.0559], ["Si", 0.1668, 0.1663, 0.0558], ["Si", 0.3338, 0.5005, 0.0563], ["Si", 0.4999, 0.8334, 0.0571], ["Si", 0.4997, 0.3327, 0.057], ["Si", 0.6667, 0.6657, 0.057], ["Si", 0.8321, 0.9995, 0.0563], ["Si", 0.6669, 0.1671, 0.057], ["Si", 0.8336, 0.5003, 0.0568], ["Si", 0.9999, 0.8339, 0.0563], ["Si", 0.0006, 0.3339, 0.0572], ["C", 0.1667, 0.5, 0.071], ["C", 0.3333, 0.8333, 0.071], ["C", 0.1667, 1.0, 0.071], ["C", 0.3333, 0.3333, 0.071], ["C", 0.5, 0.6667, 0.071], ["C", 0.5, 0.1667, 0.071], ["C", 0.6667, 0.5, 0.071], ["C", 0.8333, 0.8333, 0.071], ["C", 0.6667, 1.0, 0.071], ["C", 0.8333, 0.3333, 0.071], ["C", 0.0, 0.6667, 0.071], ["C", 0.0, 0.1667, 0.071], ["Si", 0.1667, 0.5, 0.1137], ["Si", 0.3333, 0.8333, 0.1137], ["Si", 0.1667, 1.0, 0.1137], ["Si", 0.3333, 0.3333, 0.1137], ["Si", 0.5, 0.6667, 0.1137], ["Si", 0.5, 0.1667, 0.1137], ["Si", 0.6667, 0.5, 0.1137], ["Si", 0.8333, 0.8333, 0.1137], ["Si", 0.6667, 1.0, 0.1137], ["Si", 0.8333, 0.3333, 0.1137], ["Si", 0.0, 0.6667, 0.1137], ["Si", 0.0, 0.1667, 0.1137], ["C", 0.1667, 0.6667, 0.128], ["C", 0.3333, 0.0, 0.128], ["C", 0.1667, 0.1667, 0.128], ["C", 0.3333, 0.5, 0.128], ["C", 0.5, 0.8333, 0.128], ["C", 0.5, 0.3333, 0.128], ["C", 0.6667, 0.6667, 0.128], ["C", 0.8333, 0.0, 0.128], ["C", 0.6667, 0.1667, 0.128], ["C", 0.8333, 0.5, 0.128], ["C", 0.0, 0.8333, 0.128], ["C", 0.0, 0.3333, 0.128], ["Si", 0.1667, 0.6667, 0.1706], ["Si", 0.3333, 0.0, 0.1706], ["Si", 0.1667, 0.1667, 0.1706], ["Si", 0.3333, 0.5, 0.1706], ["Si", 0.5, 0.8333, 0.1706], ["Si", 0.5, 0.3333, 0.1706], ["Si", 0.6667, 0.6667, 0.1706], ["Si", 0.8333, 0.0, 0.1706], ["Si", 0.6667, 0.1667, 0.1706], ["Si", 0.8333, 0.5, 0.1706], ["Si", 0.0, 0.8333, 0.1706], ["Si", 0.0, 0.3333, 0.1706], ["C", 1.0, 0.5, 0.1847], ["C", 0.1667, 0.8333, 0.1847], ["C", 0.0, 0.0, 0.1847], ["C", 0.1667, 0.3333, 0.1847], ["C", 0.3333, 0.6667, 0.1847], ["C", 0.3333, 0.1667, 0.1847], ["C", 0.5, 0.5, 0.1847], ["C", 0.6667, 0.8333, 0.1847], ["C", 0.5, 1.0, 0.1847], ["C", 0.6667, 0.3333, 0.1847], ["C", 0.8333, 0.6667, 0.1847], ["C", 0.8333, 0.1667, 0.1847], ["Si", 1.0, 0.5, 0.2275], ["Si", 0.1667, 0.8333, 0.2275], ["Si", 0.0, 0.0, 0.2275], ["Si", 0.1667, 0.3333, 0.2275], ["Si", 0.3333, 0.6667, 0.2275], ["Si", 0.3333, 0.1667, 0.2275], ["Si", 0.5, 0.5, 0.2275], ["Si", 0.6667, 0.8333, 0.2275], ["Si", 0.5, 1.0, 0.2275], ["Si", 0.6667, 0.3333, 0.2275], ["Si", 0.8333, 0.6667, 0.2275], ["Si", 0.8333, 0.1667, 0.2275], ["C", 0.1667, 0.6667, 0.2417], ["C", 0.3333, 0.0, 0.2417], ["C", 0.1667, 0.1667, 0.2417], ["C", 0.3333, 0.5, 0.2417], ["C", 0.5, 0.8333, 0.2417], ["C", 0.5, 0.3333, 0.2417], ["C", 0.6667, 0.6667, 0.2417], ["C", 0.8333, 0.0, 0.2417], ["C", 0.6667, 0.1667, 0.2417], ["C", 0.8333, 0.5, 0.2417], ["C", 0.0, 0.8333, 0.2417], ["C", 0.0, 0.3333, 0.2417], ["H", 0.1667, 0.6667, 0.2659], ["H", 0.3333, 0.0, 0.2659], ["H", 0.1667, 0.1667, 0.2659], ["H", 0.3333, 0.5, 0.2659], ["H", 0.5, 0.8333, 0.2659], ["H", 0.5, 0.3333, 0.2659], ["H", 0.6667, 0.6667, 0.2659], ["H", 0.8333, 0.0, 0.2659], ["H", 0.6667, 0.1667, 0.2659], ["H", 0.8333, 0.5, 0.2659], ["H", 0.0, 0.8333, 0.2659], ["H", 0.0, 0.3333, 0.2659], ["O", 0.0064, 0.9908, 0.6573], ["La", 0.7315, 0.981, 0.9338], ["O", 0.6525, 0.0074, 0.7082], ["O", 0.4296, 0.1571, 0.7799], ["O", 0.9414, 0.1731, 0.9106], ["O", 0.5801, 0.6555, 0.7209], ["O", 0.1877, 0.8422, 0.7193], ["O", 0.6367, 0.7925, 0.9642], ["O", 0.5222, 0.188, 0.9092], ["O", 0.1025, 0.1259, 0.8719], ["O", 0.9918, 0.6295, 0.7917], ["O", 0.8411, 0.1245, 0.7739], ["La", 0.3547, 0.9192, 0.9276], ["O", 0.3845, 0.6827, 0.8439], ["O", 0.6766, 0.7983, 0.855], ["O", 0.1588, 0.3463, 0.9616], ["O", 0.8285, 0.6608, 0.7245], ["O", 0.2517, 0.5819, 0.7868], ["La", 0.7095, 0.3037, 0.8727], ["Ta", 0.673, 0.1666, 0.6829], ["O", 0.6022, 0.465, 0.7584], ["Ta", 0.9957, 0.3467, 0.9343], ["O", 0.1079, 0.3087, 0.762], ["La", 0.2378, 0.0204, 0.8541], ["Ta", 0.5535, 0.3261, 0.7999], ["O", 0.1455, 0.0715, 0.7514], ["La", 0.6255, 0.1205, 0.7553], ["O", 0.0467, 0.7298, 0.8569], ["O", 0.1766, 0.9528, 0.903], ["La", 0.992, 0.3891, 0.7964], ["La", 0.6016, 0.4277, 0.6986], ["O", 0.9436, 0.2095, 0.835], ["La", 0.3561, 0.4712, 0.7578], ["O", 0.3497, 0.3592, 0.7071], ["O", 0.267, 0.8165, 0.8166], ["O", 0.6825, 0.483, 0.9052], ["O", 0.1989, 0.6763, 0.9004], ["O", 0.5446, 0.7152, 0.7779], ["O", 0.8255, 0.6595, 0.6589], ["O", 0.6841, 0.0661, 0.8776], ["O", 0.49, 0.1332, 0.7067], ["O", 0.7539, 0.5224, 0.8397], ["O", 0.0027, 0.4979, 0.6558], ["La", 0.2131, 0.0704, 0.6931], ["O", 0.54, 0.0041, 0.9632], ["O", 0.3539, 0.1743, 0.9606], ["La", 0.1933, 0.8947, 0.7704], ["O", 0.5015, 0.2551, 0.8406], ["La", 0.3893, 0.8377, 0.6964], ["Ta", 0.5518, 0.8822, 0.8643], ["O", 0.9025, 0.4136, 0.9084], ["O", 0.6622, 0.3391, 0.9638], ["O", 0.7271, 0.3176, 0.7927], ["O", 0.5192, 0.7992, 0.9044], ["O", 0.0268, 0.9033, 0.8173], ["O", 0.5028, 0.4793, 0.963], ["O", 0.5095, 0.0089, 0.6556], ["O", 0.8142, 0.1629, 0.656], ["Ta", 0.5413, 0.3479, 0.9321], ["O", 0.3776, 0.9035, 0.8695], ["O", 0.6438, 0.8275, 0.6549], ["O", 0.7747, 0.7102, 0.7971], ["O", 0.3913, 0.3622, 0.9094], ["O", 0.8405, 0.8967, 0.751], ["O", 0.5777, 0.9347, 0.8189], ["Ta", 0.7076, 0.6811, 0.7541], ["O", 0.3456, 0.1853, 0.6549], ["O", 0.9752, 0.9974, 0.9611], ["O", 0.1593, 0.4096, 0.9049], ["La", 0.157, 0.1363, 0.9271], ["O", 0.1551, 0.8275, 0.9617], ["Ta", 0.0915, 0.2949, 0.8661], ["La", 0.3882, 0.5743, 0.932], ["O", 0.1659, 0.3399, 0.656], ["O", 0.338, 0.6544, 0.6556], ["La", 0.9648, 0.6621, 0.9259], ["La", 0.8171, 0.9561, 0.815], ["Ta", 0.9144, 0.6876, 0.8213], ["O", 0.9866, 0.1207, 0.7081], ["O", 0.2739, 0.5706, 0.7111], ["La", 0.5156, 0.5214, 0.8552], ["O", 0.6612, 0.3189, 0.6561], ["O", 0.8522, 0.1995, 0.9636], ["O", 0.1782, 0.8335, 0.6584], ["O", 0.0055, 0.4978, 0.963], ["La", 0.9974, 0.635, 0.6916], ["Ta", 0.4095, 0.7675, 0.7969], ["Ta", 0.993, 0.1121, 0.7486], ["O", 0.7665, 0.3174, 0.7119], ["La", 0.7988, 0.8784, 0.6902], ["O", 0.4886, 0.5037, 0.6569], ["Ta", 0.3152, 0.4799, 0.6794], ["Ta", 0.2038, 0.6845, 0.8587], ["O", 0.3254, 0.6891, 0.9641], ["O", 0.0766, 0.486, 0.8487], ["O", 0.2649, 0.3829, 0.848], ["O", 0.8348, 0.6628, 0.9631], ["O", 0.4683, 0.445, 0.8067], ["O", 0.4128, 0.8788, 0.7623]]}, "definitions": "The barrier for holes is the channel's valence edge less the insulator's, and that for electrons is the insulator's conduction edge less the channel's. By our own rule, the glass's valence edge passes over one filled level for every 20 anions, which in oxides usually puts it 0.2 to 0.7 eV under the highest, and with nitrogen can put it further. Its conduction edge passes over up to as many empty levels that are spread over fewer than ten atoms.", "run_times": ["r²SCAN and HSE06 on the channel's crystal (8 atoms): 8 s on 16 vCPUs (Intel Xeon).", "melt, quench and vibrations of the glass with PET-MAD, 6 runs (93 atoms): 707 to 1,874 s each on 4 vCPUs (AMD EPYC, Intel Xeon).", "r²SCAN relaxation of the glass in the DFT code, 6 runs (93 atoms): 169 to 746 s each on 16 vCPUs (AMD EPYC, Intel Xeon).", "levels of the glass in the DFT code, once with HSE06 and twice with dielectric-dependent PBE0, 6 runs (93 atoms): 213 to 417 s each on 16 vCPUs (AMD EPYC, Intel Xeon).", "melt and quench of the insulator on the channel with PET-MAD, 10 runs (267 atoms): 1,206 to 1,917 s each on 16 vCPUs (AMD EPYC).", "r²SCAN relaxation of the stack in the DFT code, 10 runs (363 atoms): 194 to 410 s each on 16 vCPUs (AMD EPYC, Intel Xeon)."]}